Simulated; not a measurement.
{"formula": "Na6CdBr2Cl6", "space_group": "Fm-3m", "property": "orbital make-up of the electronic states", "method": {"name": "r²SCAN+rVV10, with Löwdin's projections of the states", "program": "our DFT code", "known_error": "In our tests on 61 crystals, our DFT code and VASP agreed within 0.05 eV on a centre and 1 point on a share nine times in ten, but another choice of orbitals often changes a share by 10 to 60% of itself, and typically moves a centre by 0.1 eV, or by 0.3 for an early metal's d and 0.7 for a metal's p."}, "notes": ["Our DFT code projects the states on free atoms' orbitals, made orthogonal by Löwdin's method, and our own script averages over energy, so counts and shares are approximate.", "A shell's centre is the mean energy of the middle 80% of its filled states, over all its element's atoms, and its marks are the means around their 10% and 90% points. Its count includes its share of the bonds, so a formally empty shell has one too.", "In our tests against measurement (in arXiv:1505.05245 and arXiv:2007.11150), r²SCAN put the d states of Zn and Cd 1.6 to 3.2 eV too high.", "Energies are from the valence-band top, and states are counted down to −17 eV. A shell may have gaps between its marks, so its centre is a mean and needn't be a level. Weight in a distant band can pull a mark far out, and the centre too.", "The shares of the highest filled and the lowest empty state are means over any states that are degenerate with them. Those within 0.3 eV can differ, since a flatter band nearby can outweigh that state.", "These states are calculated without spin–orbit coupling, which would split Br 4p.", "The remaining notes are on the crystal's structure and ground state.", "The gap of a halide in r²SCAN+rVV10 is typically 25 to 35% too narrow, by our tests."], "caution": "Some of these results are doubtful; see the notes after them.", "values": {"filled_shells": {"Cd 4d": {"electrons_per_atom": 10.0, "centre_eV": -6.14, "lower_mark_eV": -6.2, "upper_mark_eV": -5.8}, "Br 4p": {"electrons_per_atom": 5.7, "centre_eV": -0.79, "lower_mark_eV": -1.8, "upper_mark_eV": -0.3}, "Cl 3p": {"electrons_per_atom": 5.7, "centre_eV": -1.04, "lower_mark_eV": -2.1, "upper_mark_eV": -0.2}}, "shares_within_0.3_eV_of_the_valence_band_top_percent": {"Cl 3p": 71, "Br 4p": 25, "Cd 4d": 3, "the rest": 1}, "shares_within_0.3_eV_of_the_conduction_band_bottom_percent": {"Cl 3p": 16, "the rest": 83}, "shares_of_the_highest_filled_state_percent": {"Cl 3p": 94, "Cd 4d": 6}, "shares_of_the_lowest_empty_state_percent": {"Cl 3p": 14, "the rest": 86}}, "structure": {"cell": {"a": 11.334}, "sites": [["Na", "24d", 0, 0.25, 0.25], ["Cd", "4a", 0, 0, 0], ["Br", "8c", 0.25, 0.25, 0.25], ["Cl", "24e", 0.234, 0, 0]], "relaxed_in": "r²SCAN+rVV10", "starting_structure": "a calculated one, made by putting other elements into a structure from the Materials Project or the Crystallography Open Database and relaxing it with the learned potential PET-OMat"}, "ground_state": {"method": "r²SCAN+rVV10", "program": "our DFT code", "energy_above_hull_meV_per_atom": 24, "magnetic_order": "none"}, "notes_on_the_results": {"notes": ["The rest of the states lies in shells that aren't named, such as most elements' outer s, or in no orbital, as between the atoms. At the conduction-band bottom it is so large that the named shells are a poor description. Most metals' empty p shells aren't projected on, so their neighbours' counts and shares take in part of that weight."]}, "run_times": {"this_property": ["Our DFT code, r²SCAN+rVV10 single point with density of states (15 atoms, 4×4×4 k-mesh, 9×9×9 k-mesh for the density of states): 14 s on 16 vCPUs (Intel Xeon)."]}}